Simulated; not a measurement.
{"material": "amorphous SiO₂/largely crystalline HfO₂ with an oxide layer of 50% Ho and 50% Tl", "family": "dipole layers between amorphous silica and largely crystalline hafnia", "design": {"dopant": "Ho", "codopant": "Tl", "share": 50}, "added_cations_1e14_per_cm2": {"Ho": 3.63, "Tl": 3.63}, "method": "Learned potentials made this structure. NEP89 quenched the two films, and PET-MAD relaxed them, and then, with every mass set to 25 u, melted the middle of the stack at 5000 K, held it at 3200 K for 4.5 ps, cooled it to 1400 K in 9 ps and then to 100 K, and relaxed it. r²SCAN in our DFT code at 500 eV (PAW, Γ point, dipole correction) then relaxed it for up to 12 steps, towards 0.12 eV/Å. Atoms tagged 0 stayed where the potentials put them, and those tagged 2 moved as one body. The undoped stacks' and crystalline oxides' values were calculated beforehand in our DFT code, with the same PAW files. A threshold shift is the vacuum step of a blank, which is the same stack with a layer of HfO₂, less this stack's. The learned potential is poor for open 4f shells, so it melted Y in place of Ho, and only the DFT relaxation tells the two apart. There Ho is trivalent, with its 4f electrons held in the core, so their levels are left out of the gap.", "check_against_measurements": "This method missed its check: for six elements, differences between mean shifts were 0.32 V off, where 0.25 was allowed and predicting no change gives 0.44. That supports a large change's direction, and not its size. The other quantities are unchecked. No measured shift was compared for Ho. No measured shift was compared for Tl.", "limits": "There is no silicon channel, gate metal or fixed charge, and the layer was put at the interface by hand. The potentials have no explicit long-range electrostatics. PET-MAD's energies favour large dipoles more than r²SCAN's do, so it probably exaggerates differences between layers. The slab's free faces can set its gap. The melt's height is fixed by an assumed volume for each oxide, which the added thickness mostly repeats.", "note": "This is one small glass. Its step scatters from glass to glass by 0.6 to 1.2 V, depending on the layer, so only the mean of many is a prediction. A state's shares are as our DFT code divides it among the atoms, and another division would give other shares.", "caution": "Some of these results are doubtful; see the notes after them.", "zero_of_the_shifts": "The blank only adds HfO₂ to HfO₂, which should shift nothing, yet its vacuum step lies 0.26 ± 0.05 V from that of the stack with no layer, for an unknown cause. So the zero of these shifts is unsure by about that much, and those from the blank were mostly more negative than the measured ones.", "threshold_shift_of_all_cells_V": {"mean": -0.807, "standard_error": 0.076, "cells": 126, "mean_from_the_stack_with_no_layer": -0.536}, "r2SCAN": {"vacuum_step_hafnia_less_silica_eV": -0.463, "slab_gap_eV": 3.849, "highest_filled_state_shares": {"O": 0.87, "Si": 0.01, "Hf": 0.03, "Ho": 0.02, "Tl": 0.08}, "lowest_empty_state_shares": {"O": 0.38, "Si": 0.01, "Hf": 0.41, "Ho": 0.0, "Tl": 0.19}, "threshold_shift_V": -0.965, "largest_force_left_eV_per_angstrom": 0.321, "dopants": {"Ho": {"effective_coordination_number": 5.8, "oxygen_bond_angstrom": 2.27, "share_of_its_oxygens_on_Si": 0.26, "share_of_its_oxygens_on_Hf": 0.68}, "Tl": {"effective_coordination_number": 3.53, "oxygen_bond_angstrom": 2.569, "share_of_its_oxygens_on_Si": 0.72, "share_of_its_oxygens_on_Hf": 0.22}}, "Si_O_Si_bridges": 45, "oxygens_on_one_Si": 6, "O_O_bonds": 0}, "structure_from_the_learned_potentials": {"cell_angstrom": [10.5, 10.5, 29.0], "elements": "O Si Si Si O O O Si O O O Si Si O Si O Si Si Si O Si O O Si O O O Si Si O O O O O Si O O Si O O Si O O O O Si O O Si O O O O Si O Si O O O Si Si O O Si O O O O O O O O O O O O O O O Hf O O O Hf O O O Hf O O Hf O Hf O O O O Hf O O O Hf O O Hf O O Hf Hf Hf O O O Hf O Hf O O O O O Hf Hf Hf Hf O O O Hf Hf O O Hf O O O Hf Hf Hf O Hf O O O Ho O Tl O Ho O Tl O Ho O Ho Tl O O Tl O", "tags": "0011110000011011100100011010011000111010011111001101010011111000110111101221211111121212122121112112222112212112212122121212211112221222112122211111111111111111", "positions_angstrom": [[3.377, 3.662, 5.774], [4.443, 4.417, 6.757], [7.466, 6.933, 8.626], [5.504, 0.31, 12.339], [7.895, 6.368, 10.067], [2.592, 5.989, 10.761], [4.053, 10.207, 8.222], [3.452, 9.07, 7.219], [10.32, 10.194, 5.587], [0.429, 7.787, 6.87], [9.6, 4.135, 7.085], [6.481, 8.014, 11.764], [5.194, 0.438, 9.196], [0.727, 4.237, 5.13], [2.704, 0.808, 13.618], [4.319, 0.962, 13.212], [1.257, 6.923, 11.186], [1.226, 7.245, 8.219], [0.24, 4.218, 8.204], [3.897, 5.663, 13.054], [5.361, 7.169, 6.702], [0.87, 9.965, 8.042], [9.397, 2.346, 5.096], [7.821, 9.563, 9.258], [0.808, 1.32, 9.836], [4.699, 8.564, 6.315], [8.695, 10.215, 13.101], [9.644, 3.925, 5.498], [10.428, 0.563, 8.717], [5.146, 7.124, 11.368], [9.145, 10.437, 9.457], [4.219, 6.012, 6.635], [7.773, 5.666, 7.729], [6.551, 6.678, 5.71], [1.583, 2.12, 11.031], [6.758, 1.283, 12.544], [9.966, 3.789, 9.558], [0.819, 9.331, 6.542], [8.904, 1.953, 11.338], [2.749, 7.837, 8.057], [1.814, 3.294, 5.976], [8.279, 8.309, 8.33], [0.634, 3.252, 11.716], [10.39, 1.542, 18.043], [1.937, 1.847, 14.551], [4.084, 5.766, 11.478], [6.019, 4.172, 6.365], [0.948, 5.666, 8.315], [8.409, 1.274, 12.778], [6.638, 10.471, 8.635], [9.992, 1.498, 7.464], [1.787, 7.769, 12.42], [1.41, 1.772, 5.566], [4.25, 3.33, 9.717], [2.364, 9.515, 6.091], [7.235, 5.285, 6.22], [4.801, 4.494, 10.724], [5.172, 2.045, 9.324], [0.851, 7.702, 9.754], [9.617, 3.383, 11.11], [8.656, 6.122, 11.472], [4.112, 3.984, 8.282], [5.928, 7.349, 8.23], [10.37, 1.303, 5.882], [7.194, 8.887, 10.597], [8.624, 4.514, 11.766], [1.483, 3.366, 7.574], [8.298, 3.708, 19.195], [5.035, 0.042, 10.779], [9.71, 7.971, 14.894], [2.879, 2.796, 10.367], [8.346, 4.826, 5.103], [0.216, 9.425, 18.857], [3.377, 5.216, 22.086], [10.376, 10.464, 22.083], [8.69, 1.354, 20.209], [6.875, 7.743, 21.896], [7.091, 6.445, 17.926], [5.054, 1.188, 20.272], [3.586, 7.704, 19.732], [5.14, 6.495, 20.331], [1.539, 1.441, 20.142], [2.898, 3.953, 18.004], [10.377, 3.742, 23.472], [3.269, 6.624, 18.157], [8.625, 2.448, 23.843], [5.23, 3.629, 19.4], [1.626, 1.078, 22.366], [6.685, 1.059, 18.237], [5.125, 7.7, 23.851], [3.377, 3.74, 23.469], [10.385, 6.591, 18.125], [5.128, 1.077, 22.366], [1.662, 4.021, 20.2], [1.624, 6.848, 20.204], [4.734, 9.582, 16.674], [3.375, 2.489, 21.882], [8.336, 9.231, 14.868], [5.506, 8.618, 18.986], [1.63, 4.888, 23.902], [3.376, 10.462, 22.08], [8.626, 6.334, 22.383], [1.625, 2.448, 23.836], [10.252, 6.36, 11.552], [1.652, 5.349, 18.667], [8.626, 10.144, 23.9], [10.377, 5.218, 22.09], [6.943, 7.326, 19.77], [10.375, 8.997, 23.478], [1.62, 0.269, 18.355], [1.341, 10.493, 16.454], [5.126, 2.446, 23.838], [10.369, 2.493, 21.885], [8.852, 5.115, 17.842], [5.127, 4.887, 23.901], [10.155, 7.777, 19.756], [10.367, 7.744, 21.897], [8.624, 7.701, 23.858], [0.11, 4.106, 18.21], [6.875, 2.491, 21.883], [3.395, 1.416, 18.161], [8.626, 1.081, 22.368], [6.793, 2.429, 19.749], [5.128, 6.329, 22.379], [6.878, 3.74, 23.471], [8.333, 8.777, 19.552], [3.085, 9.538, 19.14], [8.996, 2.213, 13.945], [4.863, 0.056, 18.398], [3.376, 8.996, 23.475], [6.878, 5.216, 22.088], [1.627, 10.143, 23.897], [10.339, 2.728, 19.711], [5.125, 10.143, 23.898], [1.624, 7.701, 23.85], [8.628, 4.889, 23.904], [5.855, 7.955, 16.788], [3.367, 2.822, 19.672], [6.876, 8.995, 23.477], [2.61, 7.138, 15.321], [1.626, 6.33, 22.38], [6.877, 10.463, 22.083], [3.374, 7.741, 21.894], [8.681, 6.335, 20.266], [10.468, 1.908, 15.682], [2.644, 9.734, 13.975], [2.58, 9.486, 10.69], [8.868, 4.156, 16.196], [8.675, 10.465, 18.164], [5.864, 9.207, 12.775], [1.806, 4.999, 14.441], [7.48, 8.996, 16.733], [1.187, 8.699, 15.293], [5.868, 7.51, 14.921], [3.939, 7.77, 13.862], [7.257, 4.088, 14.442], [9.183, 0.174, 15.886], [1.987, 1.016, 12.118], [4.862, 4.695, 17.073], [7.676, 7.07, 12.43]]}, "structure_after_r2SCAN": {"cell_angstrom": [10.5, 10.5, 29.0], "elements": "O Si Si Si O O O Si O O O Si Si O Si O Si Si Si O Si O O Si O O O Si Si O O O O O Si O O Si O O Si O O O O Si O O Si O O O O Si O Si O O O Si Si O O Si O O O O O O O O O O O O O O O Hf O O O Hf O O O Hf O O Hf O Hf O O O O Hf O O O Hf O O Hf O O Hf Hf Hf O O O Hf O Hf O O O O O Hf Hf Hf Hf O O O Hf Hf O O Hf O O O Hf Hf Hf O Hf O O O Ho O Tl O Ho O Tl O Ho O Ho Tl O O Tl O", "tags": "0011110000011011100100011010011000111010011111001101010011111000110111101221211111121212122121112112222112212112212122121212211112221222112122211111111111111111", "positions_angstrom": [[3.377, 3.662, 5.774], [4.443, 4.417, 6.757], [7.441, 6.91, 8.644], [5.608, 0.191, 12.402], [7.744, 6.276, 10.088], [2.484, 6.115, 10.737], [4.053, 10.207, 8.222], [3.452, 9.07, 7.219], [10.32, 10.194, 5.587], [0.429, 7.787, 6.87], [9.6, 4.135, 7.085], [6.409, 7.922, 11.711], [5.168, 0.416, 9.256], [0.727, 4.237, 5.13], [2.883, 0.723, 13.566], [4.514, 1.0, 13.274], [1.09, 6.962, 11.102], [1.226, 7.245, 8.219], [0.24, 4.218, 8.204], [3.635, 5.739, 13.054], [5.361, 7.169, 6.702], [0.87, 9.965, 8.042], [9.397, 2.346, 5.096], [7.802, 9.538, 9.269], [0.801, 1.259, 9.875], [4.699, 8.564, 6.315], [8.848, 9.807, 12.683], [9.644, 3.925, 5.498], [10.428, 0.563, 8.717], [5.071, 7.084, 11.329], [9.131, 10.41, 9.42], [4.219, 6.012, 6.635], [7.773, 5.666, 7.729], [6.551, 6.678, 5.71], [1.578, 2.112, 11.032], [6.957, 1.016, 12.598], [9.972, 3.75, 9.55], [0.819, 9.331, 6.542], [8.911, 1.832, 11.25], [2.749, 7.837, 8.057], [1.814, 3.294, 5.976], [8.275, 8.271, 8.36], [0.581, 3.176, 11.746], [10.369, 0.292, 17.825], [2.018, 1.571, 14.587], [3.932, 5.81, 11.508], [6.019, 4.172, 6.365], [0.948, 5.666, 8.315], [8.627, 0.906, 12.616], [6.619, 10.481, 8.677], [9.992, 1.498, 7.464], [1.405, 7.919, 12.317], [1.41, 1.772, 5.566], [4.17, 3.356, 9.736], [2.364, 9.515, 6.091], [7.235, 5.285, 6.22], [4.654, 4.517, 10.773], [5.06, 2.018, 9.435], [0.737, 7.757, 9.684], [9.588, 3.288, 11.088], [8.58, 6.005, 11.451], [4.112, 3.984, 8.282], [5.928, 7.349, 8.23], [10.37, 1.303, 5.882], [7.122, 8.811, 10.563], [8.555, 4.396, 11.742], [1.483, 3.366, 7.574], [8.412, 2.46, 19.038], [5.095, -0.032, 10.847], [9.764, 7.312, 14.195], [2.729, 2.907, 10.263], [8.346, 4.826, 5.103], [0.292, 8.144, 18.336], [3.406, 3.937, 21.733], [10.405, 9.186, 21.73], [8.706, 0.052, 19.881], [6.905, 6.464, 21.542], [7.186, 5.292, 17.584], [5.151, -0.138, 19.919], [3.577, 6.43, 19.318], [5.167, 5.297, 19.955], [1.613, 0.167, 19.784], [2.925, 2.676, 17.732], [10.406, 2.463, 23.118], [3.23, 5.319, 17.775], [8.654, 1.169, 23.49], [5.284, 2.346, 19.114], [1.655, -0.2, 22.012], [6.768, -0.18, 17.864], [5.155, 6.422, 23.498], [3.406, 2.462, 23.115], [10.389, 5.306, 17.85], [5.157, -0.201, 22.012], [1.601, 2.766, 19.871], [1.657, 5.597, 19.848], [4.958, 8.44, 16.204], [3.404, 1.21, 21.529], [8.402, 8.556, 14.309], [5.591, 7.386, 18.531], [1.659, 3.609, 23.549], [3.405, 9.184, 21.726], [8.655, 5.055, 22.03], [1.655, 1.169, 23.483], [10.166, 6.213, 11.365], [1.641, 4.07, 18.323], [8.656, 8.866, 23.546], [10.406, 3.939, 21.737], [6.974, 6.16, 19.461], [10.404, 7.719, 23.125], [1.672, -0.924, 17.964], [1.487, 9.936, 16.084], [5.156, 1.168, 23.484], [10.398, 1.214, 21.531], [8.837, 3.913, 17.693], [5.156, 3.608, 23.548], [10.206, 6.586, 19.389], [10.396, 6.466, 21.543], [8.653, 6.423, 23.504], [0.154, 2.786, 17.708], [6.904, 1.212, 21.53], [3.505, 0.182, 17.847], [8.655, -0.198, 22.015], [6.848, 1.138, 19.42], [5.158, 5.051, 22.026], [6.907, 2.461, 23.118], [8.394, 7.584, 19.173], [3.161, 8.265, 18.675], [9.355, 1.664, 13.803], [4.935, -1.167, 18.041], [3.406, 7.717, 23.121], [6.908, 3.937, 21.734], [1.657, 8.864, 23.543], [10.355, 1.487, 19.411], [5.154, 8.864, 23.544], [1.653, 6.423, 23.496], [8.657, 3.61, 23.55], [6.248, 6.85, 16.459], [3.403, 1.565, 19.349], [6.906, 7.717, 23.124], [2.285, 7.146, 15.184], [1.656, 5.052, 22.026], [6.906, 9.184, 21.73], [3.403, 6.462, 21.541], [8.698, 5.122, 19.896], [10.518, 1.308, 15.681], [2.945, 9.607, 13.662], [2.622, 9.418, 10.752], [8.652, 3.014, 16.055], [8.789, 9.275, 17.779], [5.909, 9.055, 12.857], [1.576, 5.005, 14.586], [7.775, 7.975, 16.215], [1.012, 8.619, 14.441], [5.876, 6.438, 14.664], [4.079, 7.636, 14.237], [7.216, 3.518, 14.21], [9.425, -0.69, 15.419], [2.202, 1.067, 12.068], [4.858, 3.373, 16.712], [7.63, 7.016, 12.405]]}, "notes_on_the_results": {"known_limit": "Where our DFT code holds a lanthanide's 4f shell in the core, it uses pslibrary's PAW files with an added f projector. That projector was set by agreement with VASP, so a repeat in VASP isn't wholly independent. "}, "run_times": ["melt and quench of 2 cells with the learned potential PET-MAD, 64 runs (160 atoms): 2,707 to 10,926 s each on 4 vCPUs (AMD EPYC, Intel Xeon).", "r²SCAN relaxation in our DFT code, 126 runs (160 atoms): 123 to 1,698 s each on 16 vCPUs (AMD EPYC, Intel Xeon).", "HSE06 single point in our DFT code, 4 runs (160 atoms): 469 to 783 s each on 16 vCPUs (AMD EPYC, Intel Xeon)."]}